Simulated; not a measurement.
{"formula": "Na3Ce2PuS6", "space_group": "C2/m", "property": "Bader charges", "method": {"name": "r²SCAN, with Bader's analysis of the density", "program": "our DFT code", "known_error": "In our tests on over 100 crystals, our DFT code's and VASP's mean charges of an element differed by 0.01 e in the median, and by about 0.3 e at most, in perchlorates, where our DFT code's match a calculation with all the electrons."}, "notes": ["A Bader charge is not an oxidation state: in a salt it's usually smaller, and in an alloy it also counts how the atoms share the space.", "Our own script averages the atoms' charges, and gives any maximum of the density on a bond between two like atoms of a non-metal or metalloid to those atoms.", "The values leave out spin–orbit coupling.", "The remaining notes are on the crystal's structure and ground state.", "r²SCAN leaves the 4f electron of trivalent Ce at the Fermi level, which can make an insulator a metal. A partly filled 4f shell has several states in r²SCAN, and a calculation can end in one that is up to 0.1 eV per atom above the lowest.", "A partly filled 5f shell has several states in r²SCAN, and a calculation can end in one that is up to 0.1 eV per atom above the lowest, with another gap and another ranking of the magnetic orders.", "r²SCAN puts the filled 5f levels of plutonium too high and the empty ones too low, so the real gap may be much wider than r²SCAN's.", "r²SCAN can choose the wrong magnetic order, or give one to a crystal that really has none."], "caution": "The crystal's structure or ground state is in some doubt; see the notes after the results.", "structure": {"cell": {"a": 7.188, "b": 12.417, "c": 7.023, "beta": 109.87}, "sites": [["Na", "2a", 0, 0, 0], ["Na", "4g", 0, 0.3336, 0], ["Ce", "4h", 0, 0.1666, 0.5], ["Pu", "2d", 0, 0.5, 0.5], ["S", "4i", 0.2484, 0, 0.7333], ["S", "8j", 0.2424, 0.3357, 0.7338]], "relaxed_in": "r²SCAN", "starting_structure": "a calculated one from the Alexandria database"}, "values": {"mean_charges_e": {"Na": 0.87, "Ce": 1.87, "Pu": 1.83, "S": -1.36}, "mean_basin_volumes_Å3": {"Na": 9.7, "Ce": 20.3, "Pu": 20.7, "S": 34.1}}, "ground_state": {"method": "r²SCAN", "program": "our DFT code", "energy_above_hull_meV_per_atom": 0, "magnetic_order": "antiferromagnetic"}, "notes_on_the_results": {"notes": ["The remaining notes are on the crystal's structure and ground state.", "The ground state's moments on plutonium are the spins alone, without the orbital moments that spin–orbit coupling brings. The real moments on plutonium, and their order, may be quite different, or they may vanish."]}, "run_times": {"this_property": ["Our DFT code, r²SCAN single point with Bader charges (24 atoms, 90 k-points, spin-polarised): 57 s on 16 vCPUs (AMD EPYC)."]}}